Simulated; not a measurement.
{"formula": "Ba2Ga6O11", "space_group": "Pnnm", "property": "self-trapping of a carrier as a small polaron", "of": {"carrier": "electron"}, "method": {"name": "r²SCAN supercell at one k-point, searched from several distortions in PBEsol, with the carrier's self-interaction avoided by taking its energy from an orbital of the distorted, neutral cell and its forces from a run with a twentieth of it", "program": "VASP 6.6.1, with our DFT code for the permittivities", "known_error": "In 34 cases in oxides and halides, of which only three were free holes, it agreed with measurement on whether a carrier traps itself."}, "notes": ["Only a few of the crystal's bonds and sites were distorted, so a trap elsewhere isn't ruled out.", "The remaining notes are on the crystal's structure and ground state.", "The gap in r²SCAN is typically 20 to 30% too narrow, by our tests."], "caution": "Some of these results are doubtful; see the notes after them.", "values": {"trapping_energy_eV": 0.0}, "structure": {"cell": {"a": 5.096, "b": 22.998, "c": 8.805}, "sites": [["Ba", "4g", 0.0335, 0.155, 0], ["Ba", "4g", 0.3936, 0.6402, 0], ["Ga", "2a", 0, 0, 0], ["Ga", "2c", 0, 0.5, 0], ["Ga", "4e", 0, 0, 0.3328], ["Ga", "8h", 0.0103, 0.4272, 0.3207], ["Ga", "8h", 0.1137, 0.2868, 0.2058], ["O", "4g", 0.0605, 0.2989, 0], ["O", "4g", 0.3275, 0.0546, 0], ["O", "4g", 0.3279, 0.456, 0], ["O", "8h", 0.0063, 0.6529, 0.3208], ["O", "8h", 0.0278, 0.7835, 0.2632], ["O", "8h", 0.1442, 0.951, 0.1633], ["O", "8h", 0.1777, 0.548, 0.1576]], "relaxed_in": "r²SCAN", "starting_structure": "a calculated one from the Materials Project"}, "ground_state": {"method": "r²SCAN", "program": "our DFT code", "energy_above_hull_meV_per_atom": 0, "magnetic_order": "none"}, "notes_on_the_results": {"notes": ["The supercell has 152 atoms, and its images lie 10.2 Å apart. In that cell, at one mean-value k-point, away from Γ, VASP relaxed four starting distortions with PBEsol, in which none bound the electron, and then the likeliest of them with r²SCAN. In r²SCAN, at that k-point, the undistorted cell's lowest empty orbital is 50% on O, 43% on Ga and 7% on Ba, counting only what lies within spheres about the atoms, which would miss much of it if it is s-like.", "No self-trapped electron was found. From the likeliest starting structure it spread too far to count as localised in both functionals, even when the forces that it exerts on the atoms were artificially increased. So the trapping energy is given as 0. A large polaron, wider than the cell, isn't ruled out.", "A starting distortion around a single atom was calculated for Ga, and for no other element. A lower state may have been missed, since the starting structures covered three of the five sites of Ga."]}, "run_times": {"this_property": ["Our DFT code, r²SCAN single point (76 atoms, 15 k-points): 15 s on 16 vCPUs (AMD EPYC).", "Our DFT code, r²SCAN DFPT Γ-point phonons, permittivity and Born charges with their ground state (76 atoms, 15 k-points, further k-points of its own for the field's response): 10 min on 16 vCPUs (AMD EPYC).", "pydefect, finite-size charge corrections, 2 runs: 6 to 7 s each on 4 vCPUs (AMD EPYC)."]}}